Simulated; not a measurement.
{"subject": "A step of wet etching: the Si–C bond of SiF₃–CH₃, attacked in water by water, with 2 further water molecules", "context": "The cluster is a free molecule that stands for one site of a low-k organosilicate, with no lattice to hold it. The etchant is met in rinses and every aqueous bath. Clusters and etchants are crossed systematically, so this needn't be a workable etch, and one step's rate isn't a film's etch rate.", "cluster_smiles": "F[Si:1](F)(F)[CH3:2]", "etchant_smiles": "[OH2:3]", "numbered_atoms": "1 is the centre, 2 leaves it, and 3 or an atom like it attacks. Protons on N, O, S and halogens are free to move, so the names are of the starting forms.", "total_charge": 0, "method": {"search": "A learned potential (OrbMol-v2), with a correction for the solvent that we fitted to DFT, searched at random for the complexes, intermediates and saddles, with protons passing directly or by way of the other molecules. It kept only paths on which the named etchant breaks the named bond, though a water may bind the centre too, and which leave the cluster's other bonds whole. So an attack by another of the molecules, on another bond or on a capping group may be faster. Most of that search ran on a quicker network that we taught to copy the potential, which then refined the lowest. All structures are closed shells, so no path by way of radicals, or of the solid's own electrons and holes, was searched.", "structures_and_vibrations": "B3LYP-D4 in PySCF, in a C-PCM continuum of water with SMD's radii (but at least 2 Å for metals), then converged the lowest candidates, followed each saddle downhill to both its ends by relaxations in short steps, and gave the vibrations, by differences of its forces. Its basis is def2-SVP on H to F, and def2-TZVP on heavier atoms without the main groups' f functions, with diffuse functions on N, chalcogens and halogens. Every structure, vibration and energy here is from DFT or beyond. ", "energies": "Final energies are single points by PySCF, in the def2-TZVPD basis with density fitting, in SMD's continuum of water at 25 °C, with SMD18's radii for Br and I and at least 2 Å for each metal. Elements past Kr have def2's scalar-relativistic core potentials, and there is no other relativity, no spin–orbit coupling and no counterpoise correction. The second continuum is C-PCM, with 1.2 times the van der Waals radii (1.32 Å for H, and at least 2.4 Å for metals) and no surface tensions. The values in a vacuum are on the same structures. There most ions with two or more negative charges don't bind their last electrons, which only the basis holds in. CCSD(T) is a composite estimate of its basis limit in a vacuum, with ωB97M-V's solvation energy added: Hartree–Fock in quadruple zeta, MP2's correlation extrapolated from triple and quadruple zeta (both by PySCF), and Psi4's DLPNO-CCSD(T) less its local MP2 in triple zeta, with its normal cut-offs, but for a tight one on pairs and looser ones on triples. The bases are jun-cc-pV(n+d)Z for H, B to F and Al to Cl, cc-pwCVnZ for the d block, and aug-cc-pwCVnZ less its highest diffuse shell for the heavier p block, with core potentials from Cu on. The d block's outer cores and the heavier p block's d shells are correlated, and other cores are frozen. On 14 small reactions of ours, the local approximation was 0.014 eV (0.6% of their mean size) from canonical CCSD(T) on average, and at most 0.04 eV (3%), and bound every complex a little too weakly.", "charges_and_bond_orders": "Charges, Wiberg's bond orders (both in intrinsic atomic orbitals) and frontier levels are ωB97M-V's in SMD. Atoms are numbered by their lines in that point's own structure, and angles are in degrees.", "free_energies": "A free energy adds to each method's energy the zero-point and thermal terms of a rigid rotor and harmonic oscillator, with Grimme's free-rotor entropy for soft modes, at 1 mol/L. Each state is the lowest arrangement that was found for it, with no symmetry number or entropy of conformers, so values are for one bond. Changes of conformer and of hydrogen bonds, the moves of protons away from an intermediate's centre or within the reactants' and products' complexes, and a metal's uptake of water are all taken to be fast.", "barriers_and_rates": "The barrier is the largest rise in free energy along the path, from the separate reactants, their complex, or any intermediate that is reached before that rise's top. B3LYP-D4, with estimated thermal terms, judges which minima off the path are so reached. But where such a minimum seemed deep enough to raise the barrier, and its way in lay within about 30 kJ/mol of that top, ωB97M-V at 25 °C settles it for all methods. Every method's barrier is along the path that is lowest by ωB97M-V, which needn't be its own lowest. Rates are Eyring's, with no tunnelling or recrossing. The continuum is that of pure water at 25 °C at every temperature, which is a rough stand-in for a hot or concentrated bath, and its own entropy is counted in the energy. Bringing molecules together costs a gas's entropy here, so a barrier from the separate reactants probably grows too fast with temperature, by roughly 15 kJ/mol in 100 K, and these rates give no reliable activation energy."}, "known_errors": "These calculations missed their check against measurements, in every method. On 31 measured rates of molecules in water, ωB97M-V's barriers are 13 kJ/mol (17%) off on average, which is over a hundredfold in rate. It orders 49 of 53 clearly different pairs of molecules' rates rightly, but its differences are about as far off as the measured ones are large. Against 19 etch rates of Si, Ge and their compounds, each taken as one site's barrier, it's 27 kJ/mol (30%) off, and orders only 16 of 21 clear pairs rightly, so it doesn't predict selectivities. Its 22 activation energies are 30 kJ/mol (51%) too low on average. No molecule tested an oxidation, fluoride's attack on Si, or any bond of Si or Ge but Si–O, and nothing tested HfO₂, ZrO₂, a low-k film or any III–V compound but AlN. In our own tests, three new searches in place of the one, with an earlier and less thorough way of following them up, moved 102 barriers by 4 kJ/mol (6%) on average, 13 of them by over 10, and by at most 26. Converging and vibrating the structures again in a triple-zeta basis on every atom moved 21 smaller cases' barriers by 1.2 kJ/mol (1.4%) on average, and by at most 4. The forces leave out the grid's response. Adding it, on a finer grid, moved 34 structures' free energies by 0.3 kJ/mol on average (0.4% of a typical barrier), and by at most 3.", "separate_reactants": {"about": "The zero of every level is the cluster alone at 1 mol/L, and the etchant together with its waters at 18.4 mol/L, which is pure water's 55.3 shared among such clusters, each in the continuum.", "cluster": {"centre": "Si2", "centre's_charge": 2.04, "centre's_neighbours": [{"atoms": "Si2–C1", "group": "CH₃, which leaves", "length_ang": 1.815, "bond_order": 0.85, "charge": -0.97}, {"atoms": "Si2–F3", "group": "F", "length_ang": 1.599, "bond_order": 0.65, "charge": -0.57, "hydrogen_bonds_accepted": 0, "angle_from_the_leaving_atom": 113}, {"atoms": "Si2–F4", "group": "F", "length_ang": 1.599, "bond_order": 0.65, "charge": -0.57, "hydrogen_bonds_accepted": 0, "angle_from_the_leaving_atom": 113}, {"atoms": "Si2–F5", "group": "F", "length_ang": 1.599, "bond_order": 0.65, "charge": -0.57, "hydrogen_bonds_accepted": 0, "angle_from_the_leaving_atom": 113}], "highest_filled_eV": -12.514, "lowest_empty_eV": 0.85}, "etchant_with_its_waters": {"molecules": "3 H₂O", "highest_filled_eV": -11.383}}, "mechanism": "associative: the centre takes a new group, and the bond breaks afterwards", "lowest_path_found": [{"point": "the reactants' complex", "molecules": "SiCH₃F₃ + 3 H₂O", "free_energy_at_25_C_kJ_per_mol": {"ωB97M-V": 25.6, "PBE0-D3(BJ)": 26.0, "r²SCAN-D4": 23.6, "LC-ωPBE-D3(BJ)": 28.0, "CCSD(T)": 27.6, "ωB97M-V in C-PCM": 29.0}, "energy_without_thermal_terms_by_ωB97M-V_kJ_per_mol": -14.9, "centre": "Si2", "centre's_charge": 2.02, "centre's_neighbours": [{"atoms": "Si2–C5", "group": "CH₃, which leaves", "length_ang": 1.815, "bond_order": 0.85, "charge": -0.96}, {"atoms": "Si2–F1", "group": "F", "length_ang": 1.597, "bond_order": 0.66, "charge": -0.57, "hydrogen_bonds_accepted": 0, "angle_from_the_leaving_atom": 115}, {"atoms": "Si2–F3", "group": "F", "length_ang": 1.602, "bond_order": 0.65, "charge": -0.58, "hydrogen_bonds_accepted": 0, "angle_from_the_leaving_atom": 112}, {"atoms": "Si2–F4", "group": "F", "length_ang": 1.603, "bond_order": 0.64, "charge": -0.57, "hydrogen_bonds_accepted": 1, "angle_from_the_leaving_atom": 114}]}, {"point": "saddle 1", "what": "Between the two ends of its descents, Si2–O7 forms.", "unstable_mode_per_cm": "82i", "that_mode_mostly_changes": ["Si2–O7"], "free_energy_at_25_C_kJ_per_mol": {"ωB97M-V": 30.6, "PBE0-D3(BJ)": 33.2, "r²SCAN-D4": 29.0, "LC-ωPBE-D3(BJ)": 35.6, "CCSD(T)": 33.9, "ωB97M-V in C-PCM": 31.3}, "energy_without_thermal_terms_by_ωB97M-V_kJ_per_mol": -13.4, "centre": "Si2", "centre's_charge": 2.0, "centre's_neighbours": [{"atoms": "Si2–C5", "group": "CH₃, which leaves", "length_ang": 1.821, "bond_order": 0.85, "charge": -0.95}, {"atoms": "Si2–F1", "group": "F", "length_ang": 1.598, "bond_order": 0.66, "charge": -0.57, "hydrogen_bonds_accepted": 0, "angle_from_the_leaving_atom": 118}, {"atoms": "Si2–F3", "group": "F", "length_ang": 1.613, "bond_order": 0.63, "charge": -0.59, "hydrogen_bonds_accepted": 0, "angle_from_the_leaving_atom": 108}, {"atoms": "Si2–F4", "group": "F", "length_ang": 1.605, "bond_order": 0.64, "charge": -0.57, "hydrogen_bonds_accepted": 1, "angle_from_the_leaving_atom": 116}, {"atoms": "Si2–O7", "group": "OH₂", "length_ang": 2.848, "bond_order": 0.07, "charge": -0.81, "hydrogen_bonds_accepted": 0, "angle_from_the_leaving_atom": 80}]}, {"point": "intermediate 1", "what": "an adduct", "molecules": "SiCH₅OF₃ + 2 H₂O", "free_energy_at_25_C_kJ_per_mol": {"ωB97M-V": 25.8, "PBE0-D3(BJ)": 27.1, "r²SCAN-D4": 23.0, "LC-ωPBE-D3(BJ)": 26.1, "CCSD(T)": 31.9, "ωB97M-V in C-PCM": 26.9}, "energy_without_thermal_terms_by_ωB97M-V_kJ_per_mol": -22.2, "centre": "Si2", "centre's_charge": 1.95, "centre's_neighbours": [{"atoms": "Si2–C5", "group": "CH₃, which leaves", "length_ang": 1.852, "bond_order": 0.8, "charge": -0.94}, {"atoms": "Si2–F1", "group": "F", "length_ang": 1.636, "bond_order": 0.6, "charge": -0.6, "hydrogen_bonds_accepted": 0, "angle_from_the_leaving_atom": 120}, {"atoms": "Si2–F3", "group": "F", "length_ang": 1.636, "bond_order": 0.6, "charge": -0.6, "hydrogen_bonds_accepted": 0, "angle_from_the_leaving_atom": 120}, {"atoms": "Si2–F4", "group": "F", "length_ang": 1.681, "bond_order": 0.55, "charge": -0.64, "hydrogen_bonds_accepted": 0, "angle_from_the_leaving_atom": 99}, {"atoms": "Si2–O6", "group": "OH₂", "length_ang": 1.937, "bond_order": 0.38, "charge": -0.73, "hydrogen_bonds_accepted": 0, "angle_from_the_leaving_atom": 92}], "imaginary_modes_counted_as_real_per_cm": ["85i", "61i"]}, {"point": "saddle 2", "what": "Between the two ends of its descents, H12 moves from O8 to O7.", "unstable_mode_per_cm": "72i", "that_mode_mostly_changes": ["O7–H12", "Si2–O8"], "free_energy_at_25_C_kJ_per_mol": {"ωB97M-V": 49.8, "PBE0-D3(BJ)": 49.0, "r²SCAN-D4": 42.7, "LC-ωPBE-D3(BJ)": 49.4, "CCSD(T)": 58.9, "ωB97M-V in C-PCM": 52.8}, "energy_without_thermal_terms_by_ωB97M-V_kJ_per_mol": -5.1, "centre": "Si2", "centre's_charge": 1.95, "centre's_neighbours": [{"atoms": "Si2–C5", "group": "CH₃, which leaves", "length_ang": 1.846, "bond_order": 0.79, "charge": -0.96}, {"atoms": "Si2–F1", "group": "F", "length_ang": 1.663, "bond_order": 0.59, "charge": -0.61, "hydrogen_bonds_accepted": 0, "angle_from_the_leaving_atom": 109}, {"atoms": "Si2–F3", "group": "F", "length_ang": 1.684, "bond_order": 0.53, "charge": -0.61, "hydrogen_bonds_accepted": 1, "angle_from_the_leaving_atom": 104}, {"atoms": "Si2–F4", "group": "F", "length_ang": 1.672, "bond_order": 0.56, "charge": -0.62, "hydrogen_bonds_accepted": 0, "angle_from_the_leaving_atom": 106}, {"atoms": "Si2–O8", "group": "OH₂", "length_ang": 1.836, "bond_order": 0.47, "charge": -0.71, "hydrogen_bonds_accepted": 0, "angle_from_the_leaving_atom": 107}], "other_changing_bonds": [{"atoms": "O7–H12", "length_ang": 1.465, "bond_order": 0.22}, {"atoms": "O8–H12", "length_ang": 1.049, "bond_order": 0.6}]}, {"point": "intermediate 2", "what": "an adduct", "molecules": "SiCH₄OF₃⁻ + H₃O⁺ + H₂O", "free_energy_at_25_C_kJ_per_mol": {"ωB97M-V": 46.2, "PBE0-D3(BJ)": 43.5, "r²SCAN-D4": 35.6, "LC-ωPBE-D3(BJ)": 45.0, "CCSD(T)": 58.3, "ωB97M-V in C-PCM": 54.5}, "energy_without_thermal_terms_by_ωB97M-V_kJ_per_mol": -11.6, "centre": "Si2", "centre's_charge": 1.92, "centre's_neighbours": [{"atoms": "Si2–C5", "group": "CH₃, which leaves", "length_ang": 1.863, "bond_order": 0.78, "charge": -0.94}, {"atoms": "Si2–F1", "group": "F", "length_ang": 1.649, "bond_order": 0.59, "charge": -0.61, "hydrogen_bonds_accepted": 0, "angle_from_the_leaving_atom": 120}, {"atoms": "Si2–F3", "group": "F", "length_ang": 1.721, "bond_order": 0.49, "charge": -0.66, "hydrogen_bonds_accepted": 0, "angle_from_the_leaving_atom": 95}, {"atoms": "Si2–F4", "group": "F", "length_ang": 1.747, "bond_order": 0.45, "charge": -0.63, "hydrogen_bonds_accepted": 1, "angle_from_the_leaving_atom": 92}, {"atoms": "Si2–O8", "group": "OH", "length_ang": 1.706, "bond_order": 0.64, "charge": -0.83, "hydrogen_bonds_accepted": 1, "angle_from_the_leaving_atom": 123}], "imaginary_modes_counted_as_real_per_cm": ["25i"]}, {"point": "saddle 3", "what": "Between the two ends of its descents, Si2–C5 breaks, H15 moves from O7 to O8 and H17 moves from O8 to C5.", "unstable_mode_per_cm": "1183i", "that_mode_mostly_changes": ["O8–H17", "C5–H17"], "free_energy_at_25_C_kJ_per_mol": {"ωB97M-V": 157.6, "PBE0-D3(BJ)": 150.0, "r²SCAN-D4": 134.9, "LC-ωPBE-D3(BJ)": 155.0, "CCSD(T)": 173.1, "ωB97M-V in C-PCM": 162.2}, "energy_without_thermal_terms_by_ωB97M-V_kJ_per_mol": 104.1, "centre": "Si2", "centre's_charge": 1.99, "centre's_neighbours": [{"atoms": "Si2–C5", "group": "CH₄, which leaves", "length_ang": 2.034, "bond_order": 0.45, "charge": -0.88}, {"atoms": "Si2–F1", "group": "F", "length_ang": 1.67, "bond_order": 0.53, "charge": -0.63, "hydrogen_bonds_accepted": 0, "angle_from_the_leaving_atom": 86}, {"atoms": "Si2–F3", "group": "F", "length_ang": 1.633, "bond_order": 0.61, "charge": -0.59, "hydrogen_bonds_accepted": 0, "angle_from_the_leaving_atom": 113}, {"atoms": "Si2–F4", "group": "F", "length_ang": 1.68, "bond_order": 0.53, "charge": -0.64, "hydrogen_bonds_accepted": 0, "angle_from_the_leaving_atom": 86}, {"atoms": "Si2–O6", "group": "OH", "length_ang": 1.664, "bond_order": 0.72, "charge": -0.88, "hydrogen_bonds_accepted": 1, "angle_from_the_leaving_atom": 131}], "other_changing_bonds": [{"atoms": "C5–H17", "length_ang": 1.32, "bond_order": 0.47}, {"atoms": "O8–H17", "length_ang": 1.339, "bond_order": 0.31}]}, {"point": "the products' complex", "molecules": "SiHOF₃ + CH₄ + 2 H₂O", "free_energy_at_25_C_kJ_per_mol": {"ωB97M-V": -60.6, "PBE0-D3(BJ)": -58.9, "r²SCAN-D4": -71.4, "LC-ωPBE-D3(BJ)": -56.4, "CCSD(T)": -61.3, "ωB97M-V in C-PCM": -63.8}, "energy_without_thermal_terms_by_ωB97M-V_kJ_per_mol": -99.4, "centre": "Si2", "centre's_charge": 2.12, "centre's_neighbours": [{"atoms": "Si2–C5", "group": "CH₄, which leaves", "length_ang": 3.704, "bond_order": 0, "charge": -0.68}, {"atoms": "Si2–F1", "group": "F", "length_ang": 1.591, "bond_order": 0.65, "charge": -0.57, "hydrogen_bonds_accepted": 0}, {"atoms": "Si2–F3", "group": "F", "length_ang": 1.59, "bond_order": 0.65, "charge": -0.57, "hydrogen_bonds_accepted": 0}, {"atoms": "Si2–F4", "group": "F", "length_ang": 1.594, "bond_order": 0.64, "charge": -0.57, "hydrogen_bonds_accepted": 0}, {"atoms": "Si2–O6", "group": "OH", "length_ang": 1.576, "bond_order": 0.89, "charge": -0.94, "hydrogen_bonds_accepted": 0}]}], "barrier": {"at_25_C_kJ_per_mol": {"ωB97M-V": 157.6, "PBE0-D3(BJ)": 150.0, "r²SCAN-D4": 134.9, "LC-ωPBE-D3(BJ)": 155.0, "CCSD(T)": 173.1, "ωB97M-V in C-PCM": 162.2}, "range_over_the_methods_kJ_per_mol": 38.2, "that_range_as_percent_of_ωB97M-V's_barrier": 24, "by_ωB97M-V_it_runs": "from the separate reactants to saddle 3", "its_parts_by_ωB97M-V_kJ_per_mol": {"energy_in_a_vacuum": 102.5, "the_continuum": 1.6, "zero_point_energy": 3.7, "thermal_enthalpy": -6.9, "minus_T_times_entropy": 56.7}, "the_same_rise_by_the_structures'_B3LYP-D4_kJ_per_mol": 163.6}, "rates": [{"celsius": 25, "barrier_by_ωB97M-V_kJ_per_mol": 157.6, "log10_of_the_rate_per_second_in_pure_water": {"ωB97M-V": -14.8, "PBE0-D3(BJ)": -13.5, "r²SCAN-D4": -10.8, "LC-ωPBE-D3(BJ)": -14.4, "CCSD(T)": -17.5, "ωB97M-V in C-PCM": -15.6}}, {"celsius": 80, "barrier_by_ωB97M-V_kJ_per_mol": 168.0, "log10_of_the_rate_per_second_in_pure_water": {"ωB97M-V": -12.0, "PBE0-D3(BJ)": -10.9, "r²SCAN-D4": -8.6, "LC-ωPBE-D3(BJ)": -11.6, "CCSD(T)": -14.3, "ωB97M-V in C-PCM": -12.7}}, {"celsius": 160, "barrier_by_ωB97M-V_kJ_per_mol": 183.1, "log10_of_the_rate_per_second_in_pure_water": {"ωB97M-V": -9.1, "PBE0-D3(BJ)": -8.2, "r²SCAN-D4": -6.4, "LC-ωPBE-D3(BJ)": -8.8, "CCSD(T)": -11.0, "ωB97M-V in C-PCM": -9.7}}], "another_path": {"mechanism": "associative: the centre takes a new group, and the bond breaks afterwards", "points": ["the reactants' complex", "saddle 1", "intermediate 1", {"point": "saddle 4", "what": "Between the two ends of its descents, Si2–C5 breaks, H14 moves from O7 to C5 and H16 moves from O8 to O7.", "unstable_mode_per_cm": "1239i", "that_mode_mostly_changes": ["O7–H14", "C5–H14"], "free_energy_at_25_C_kJ_per_mol": {"ωB97M-V": 162.1, "PBE0-D3(BJ)": 157.0, "r²SCAN-D4": 142.3, "LC-ωPBE-D3(BJ)": 159.6, "CCSD(T)": 177.3, "ωB97M-V in C-PCM": 170.7}, "energy_without_thermal_terms_by_ωB97M-V_kJ_per_mol": 117.6, "centre": "Si2", "centre's_charge": 1.97, "centre's_neighbours": [{"atoms": "Si2–C5", "group": "CH₄, which leaves", "length_ang": 2.017, "bond_order": 0.47, "charge": -0.91}, {"atoms": "Si2–F1", "group": "F", "length_ang": 1.689, "bond_order": 0.52, "charge": -0.64, "hydrogen_bonds_accepted": 0, "angle_from_the_leaving_atom": 86}, {"atoms": "Si2–F3", "group": "F", "length_ang": 1.64, "bond_order": 0.6, "charge": -0.6, "hydrogen_bonds_accepted": 0, "angle_from_the_leaving_atom": 117}, {"atoms": "Si2–F4", "group": "F", "length_ang": 1.682, "bond_order": 0.52, "charge": -0.64, "hydrogen_bonds_accepted": 0, "angle_from_the_leaving_atom": 86}, {"atoms": "Si2–O8", "group": "OH", "length_ang": 1.65, "bond_order": 0.75, "charge": -0.93, "hydrogen_bonds_accepted": 0, "angle_from_the_leaving_atom": 125}], "other_changing_bonds": [{"atoms": "C5–H14", "length_ang": 1.357, "bond_order": 0.42}, {"atoms": "O7–H14", "length_ang": 1.288, "bond_order": 0.35}, {"atoms": "O8–H16", "length_ang": 2.175, "bond_order": 0}], "other_imaginary_modes_counted_as_real_per_cm": ["49i"]}, "the products' complex"], "barrier_at_25_C_kJ_per_mol": {"ωB97M-V": 162.1, "PBE0-D3(BJ)": 157.0, "r²SCAN-D4": 142.3, "LC-ωPBE-D3(BJ)": 159.6, "CCSD(T)": 177.3, "ωB97M-V in C-PCM": 170.7}}, "net_reaction": {"about": "That bond's reaction with the neutral reagent, between separate molecules in the continuum with no explicit water, each at 1 mol/L but for water, which is pure. Against eight measured equilibria, ωB97M-V's net reactions are 28 kJ/mol (109%) too favourable for the four in which HF replaces a borate's OH, and 6 (47%) off on average for the rest.", "smiles": "C[Si](F)(F)F + O >> C + O[Si](F)(F)F", "free_energy_at_25_C_kJ_per_mol": {"ωB97M-V": -81.3, "PBE0-D3(BJ)": -76.2, "r²SCAN-D4": -86.6, "LC-ωPBE-D3(BJ)": -76.2, "CCSD(T)": -84.9, "ωB97M-V in C-PCM": -90.8}, "energy_without_thermal_terms_by_ωB97M-V_kJ_per_mol": -70.7}, "other_saddles_or_held_points": {"about": "These are the structures' own B3LYP-D4 energies, with no thermal terms, above the reactants' complex. None is on the paths above.", "list": [{"between": ["intermediate 1", "an adduct"], "is_a_saddle": true, "energy_kJ_per_mol": 24.9, "changing_bonds_ang": ["Si–O 2.40"]}, {"between": ["the reactants' complex", "an adduct"], "is_a_saddle": true, "energy_kJ_per_mol": 37.5, "changing_bonds_ang": ["Si–O 1.97", "Si–O 2.58"]}, {"between": ["the products' complex", "an adduct"], "is_a_saddle": true, "energy_kJ_per_mol": 153.6, "changing_bonds_ang": ["Si–C 2.10", "C–H 1.38", "O–H 1.27"]}]}, "starts_in_the_search": 9583, "series": ["Si–CH₃, with OH or F on the centre, in which what changes is the number of F groups on the centre", "SiF₃ bound to an organic group, in which what changes is the group that leaves", "SiF₃ bound to a bridging C, in which what changes is the group that leaves", "SiF₃–CH₃ with each etchant"], "structures_ang": {"the separate cluster": ["C -0.373 -0.771 -0.523", "Si 0.302 0.623 0.422", "F 0.434 0.323 1.987", "F 1.766 1.061 -0.048", "F -0.587 1.948 0.321", "H 0.281 -1.651 -0.417", "H -0.444 -0.506 -1.590", "H -1.378 -1.027 -0.152"], "the reactants' complex": ["F 0.963 0.942 2.703", "Si 0.525 1.432 1.247", "F 0.868 2.997 1.231", "F 1.583 0.791 0.229", "C -1.211 1.111 0.825", "O -0.752 -1.934 -1.168", "O 0.424 -1.973 1.351", "O 0.574 0.107 -2.478", "H -1.867 1.681 1.502", "H -1.405 1.432 -0.210", "H -1.439 0.041 0.917", "H -1.676 -1.654 -1.080", "H -0.314 -1.206 -1.671", "H 0.020 -1.961 0.451", "H 1.376 -2.029 1.188", "H 1.119 -0.196 -3.222", "H 1.212 0.420 -1.816"], "saddle 1": ["F 1.059 0.843 2.693", "Si 0.576 1.323 1.246", "F 0.959 2.890 1.278", "F 1.610 0.753 0.159", "C -1.193 1.168 0.844", "O -0.557 -2.138 -1.203", "O 0.268 -1.506 1.362", "O 0.476 0.075 -2.496", "H -1.789 1.310 1.760", "H -1.467 1.959 0.128", "H -1.433 0.189 0.412", "H -1.524 -2.089 -1.260", "H -0.231 -1.364 -1.722", "H -0.013 -1.783 0.458", "H 1.142 -1.905 1.483", "H 0.995 -0.126 -3.290", "H 1.124 0.401 -1.851"], "intermediate 1": ["F -1.475 1.257 1.514", "Si -0.057 1.405 0.712", "F 1.343 1.338 1.556", "F -0.107 3.079 0.863", "C -0.025 1.292 -1.136", "O -0.004 -0.523 0.888", "O -2.072 -1.816 -0.154", "O 2.187 -1.704 -0.025", "H 0.884 0.761 -1.461", "H -0.885 0.703 -1.491", "H -0.049 2.280 -1.617", "H 0.826 -0.968 0.546", "H -0.788 -1.014 0.503", "H -2.380 -1.358 -0.953", "H -2.840 -1.818 0.439", "H 2.913 -1.678 0.618", "H 2.530 -1.234 -0.803"], "saddle 2": ["F -0.436 -2.420 1.778", "Si -0.736 -1.213 0.676", "F 0.518 -0.339 1.382", "F -2.343 -1.675 0.675", "C -0.050 -1.721 -0.960", "O 2.323 1.287 -0.010", "O -0.106 2.472 -0.216", "O -1.458 0.461 0.456", "H 0.942 -2.180 -0.830", "H 0.064 -0.851 -1.625", "H -0.706 -2.451 -1.459", "H -0.897 1.311 0.203", "H 1.903 0.542 0.460", "H -0.160 3.189 0.436", "H 0.837 2.160 -0.196", "H 2.653 0.908 -0.840", "H -2.349 0.519 0.071"], "intermediate 2": ["F -1.929 0.423 1.455", "Si -1.358 0.137 -0.066", "F -2.708 -0.893 -0.346", "F 0.073 1.039 0.372", "C -1.756 1.329 -1.441", "O 2.064 -1.598 0.274", "O 2.390 0.527 1.574", "O -0.335 -1.212 -0.281", "H -0.909 1.381 -2.144", "H -1.888 2.344 -1.030", "H -2.661 1.058 -2.002", "H 1.054 -1.448 -0.002", "H 2.314 -0.760 0.850", "H 1.512 0.872 1.288", "H 2.332 0.416 2.537", "H -0.804 -2.030 -0.505", "H 2.609 -1.585 -0.533"], "saddle 3": ["F 1.297 -1.267 -0.608", "Si 0.655 -0.814 0.866", "F 1.466 -1.993 1.653", "F -0.203 -0.404 2.251", "C -1.133 -1.434 0.120", "O 1.429 0.656 0.784", "O 0.995 2.105 -1.511", "O -1.302 1.001 -0.812", "H -0.726 -2.335 0.626", "H -2.085 -1.258 0.637", "H -1.264 -1.766 -0.919", "H 1.242 1.259 1.520", "H 1.412 1.632 -0.756", "H 1.395 1.723 -2.308", "H -0.483 1.472 -1.160", "H -1.697 1.591 -0.148", "H -0.999 -0.169 -0.234"], "the products' complex": ["F 0.857 -2.008 -2.941", "Si 0.358 -1.549 -1.501", "F -0.451 -2.795 -0.933", "F -0.715 -0.399 -1.756", "C -1.344 -0.610 1.652", "O 1.560 -1.117 -0.578", "O 1.775 1.109 0.619", "O -0.274 2.434 -0.573", "H -1.147 0.351 1.157", "H -2.026 -1.209 1.031", "H -1.806 -0.430 2.633", "H 1.643 -0.221 -0.069", "H 1.568 1.023 1.563", "H -0.644 1.760 -1.166", "H 1.042 1.660 0.237", "H -0.397 -1.153 1.787", "H 0.001 3.156 -1.160"], "saddle 4": ["F -0.163 -0.040 1.670", "Si -1.087 0.300 0.297", "F -2.432 0.416 1.228", "F -1.947 0.868 -1.033", "C 0.038 1.965 0.125", "O 0.626 -3.133 0.795", "O 1.362 0.393 -1.504", "O -0.763 -1.136 -0.448", "H -0.777 2.323 0.789", "H 0.949 2.105 0.721", "H -0.024 2.660 -0.726", "H 0.133 -3.524 1.534", "H 1.456 -2.828 1.194", "H 0.600 1.036 -0.689", "H 1.381 0.862 -2.358", "H 0.906 -0.459 -1.665", "H -0.258 -1.809 0.071"]}, "run_times": ["search by a learned potential (OrbMol-v2) plus a model of solvation, 2 runs (9 to 17 atoms): 269 to 718 s each on 16 vCPUs (AMD EPYC).", "convergence of saddles, with the descents to their ends, by B3LYP-D4 in C-PCM water, in PySCF, 6 runs (17 atoms): 170 to 531 s each on 4 vCPUs (AMD EPYC).", "relaxation of the lowest candidates by B3LYP-D4 in C-PCM water, in PySCF, 11 runs (3 to 17 atoms): 16 to 330 s each on 4 vCPUs (AMD EPYC, Intel Xeon).", "vibrations by B3LYP-D4 in C-PCM water, in PySCF, 8 runs (17 atoms): 165 to 270 s each on 16 vCPUs (AMD EPYC).", "def2-TZVPD single points in PySCF, in four functionals in SMD water, and in ωB97M-V also in C-PCM and a vacuum, 14 runs (3 to 17 atoms): 18 to 369 s each on 4 vCPUs (AMD EPYC, Intel Xeon).", "search by a learned potential (OrbMol-v2) plus a model of solvation, 4 runs (3 to 8 atoms): 10 to 93 s each on 4 vCPUs (AMD EPYC).", "vibrations by B3LYP-D4 in C-PCM water, in PySCF, 5 runs (3 to 9 atoms): 7 to 71 s each on 4 vCPUs (AMD EPYC, Intel Xeon)."]}